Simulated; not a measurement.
{"formula": "Mg2GaPN4", "space_group": "Pmn2_1", "property": "point defect", "of": {"defect": "O on N's site", "site": ["N", "2a", 0, 0.6553, 0.667]}, "method": {"name": "HSE06 supercell at one k-point, with the atoms held where r²SCAN left them after a search in PBEsol, and corrected for its size", "program": "VASP 6.6.1, with our DFT code for the band gap and the permittivities, and pydefect 0.10.1 for the correction", "known_error": "Twenty donors' levels were 0.13 eV from measured ones on average, but the eight deeper than 0.1 eV were 0.3 off and the worst 1.2."}, "notes": ["Only the nearest neighbours are listed, so longer bonds may be left out.", "The remaining notes are on the crystal's structure and ground state.", "The gap in r²SCAN is typically 20 to 30% too narrow, by our tests."], "caution": "Some of these results are doubtful; see the notes after them.", "structure": {"cell": {"a": 6.144, "b": 5.633, "c": 5.075}, "sites": [["Mg", "4b", 0.2479, 0.171, 0], ["Ga", "2a", 0, 0.3542, 0.4933], ["P", "2a", 0, 0.6644, 0.9904], ["N", "2a", 0, 0.3924, 0.1112], ["N", "2a", 0, 0.6553, 0.667], ["N", "4b", 0.2226, 0.8126, 0.089]], "relaxed_in": "r²SCAN", "starting_structure": "a calculated one from the Alexandria database"}, "values": {"host_band_gap_eV": 4.05, "stable_charges": null, "transition_levels": [{"charges": "+1/-1", "above_valence_band_eV": null, "below_conduction_band_eV": null}]}, "ground_state": {"method": "r²SCAN", "program": "our DFT code", "energy_above_hull_meV_per_atom": 34, "magnetic_order": "none"}, "notes_on_the_results": {"notes": ["Charges from +1 to −1 were calculated, in a supercell of 64 atoms whose images lie 9.8 Å apart. There, at one mean-value k-point, away from Γ, VASP relaxed 14 defect structures with PBEsol, and then, with r²SCAN, the best at each charge that the defect held. A relaxation stops, often at its first step in the second functional, once it is predicted to gain under 4 meV more in the first or 8 meV in the second, and that gain is counted. One that runs out of steps may have up to 50 meV left. The size correction (after Kumagai and Oba) uses a static permittivity of 7.3 to 9.7 by axis. Of three sites it is on the one that is lowest at a charge of +1, by 0.10 and 0.23 eV in PBEsol. Its other charges were started only there, and on another site its levels may differ.", "VASP then ran HSE06 on three of the defect's structures and on the perfect cell, with the atoms held. Those are the states that were stable in r²SCAN or might become so, and the hybrid hasn't tested any other charge. The valence-band top is the perfect cell's highest level, moved by r²SCAN's step from its k-point to the true top, and the gap of 4.0 eV is HSE06's by our DFT code.", "As the Fermi level rises through the gap, the defect's charge seems to go from +1 to −1. (+1/−1) isn't settled: at a charge of 0, the study in r²SCAN, with self-interaction taken out, traps its electron, and the hybrid binds it less than that study does, and by under 0.6 eV if at all, on a structure from that study. Whatever that state's energy, the charges +1 and −1 cross 3.75 eV above the valence-band top and 0.30 eV below the conduction-band bottom, so the donor level is at least that deep. The charge of −1 may not be stable at all, since the state at a charge of 0 may lie lower.", "Counting from the valence-band top, the study from r²SCAN's energies, in the same gap, has (+1/0) at 3.60 eV; (0/−1) unsettled at 3.86 eV. That study's energy at a charge of 0 isn't plain r²SCAN's, whose self-interaction tends to spread a carrier. The trapped electron's energy is taken from its orbital, as calculated in the same structure without that carrier. Not all of that study's levels are settled.", "At a charge of +1, it has 1 P at 1.69 Å, 1 Ga at 2.03 Å and 2 Mg at 2.05 Å, where N had 1 P at 1.64 Å, 1 Ga at 1.91 Å and 2 Mg at 2.02 Å. At a charge of −1, it has 1 P at 1.58 Å and 2 Mg at 1.96 Å, where N had 1 P at 1.64 Å, 1 Ga at 1.91 Å and 2 Mg at 2.02 Å (of which 1 Ga is now 2.86 Å away), and lies 1.0 Å off the site.", "With self-interaction taken out, the study in r²SCAN traps an electron 0.45 eV from the conduction-band bottom, at a charge of 0. Methods can differ by half an eV or more on such a carrier, even on one structure.", "These further numbers aren't settled. A state at a charge of 0 isn't counted, since a carrier is bound less than in r²SCAN with its self-interaction taken out. If it is counted, then by HSE06's own states, at +1, 0 and −1, the metastable (+1/0) lies 0.03 eV below the conduction-band bottom.", "HSE06 often makes so wide a gap too narrow, by a few tenths of an eV or, in the widest, by over 2 eV, so levels may lie further from one edge or both than is given, and one just inside the true gap may be missed."]}, "run_times": {"this_property": ["Our DFT code, r²SCAN single point (16 atoms, 54 k-points): 19 s on 4 vCPUs (Intel Xeon Platinum 8375C).", "Our DFT code, HSE06 single point with band energies (16 atoms, 36 k-points, bands at 1 k-point): 40 s on 16 vCPUs (AMD EPYC).", "Our DFT code, r²SCAN single point with band energies (16 atoms, 108 k-points, bands at 4 k-points): 10 s on 4 vCPUs (Intel Xeon 6975P-C).", "Our DFT code, r²SCAN DFPT Γ-point phonons, permittivity and Born charges with their ground state (16 atoms, 54 k-points, further k-points of its own for the field's response): 47 s on 16 vCPUs (AMD EPYC).", "pydefect, finite-size charge corrections, 19 runs: 2 to 3 s each on 4 vCPUs (AMD EPYC), summing to 50 s.", "Its runs, timed or not, include those on the perfect crystal, and the semilocal search for the defect's structures."]}}